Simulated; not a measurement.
{"formula": "YPt4Sn12", "space_group": "Im-3", "property": "Mössbauer parameters", "of": {"nucleus": "119Sn"}, "method": {"name": "r²SCAN", "program": "dft", "known_error": "In our tests its isomer shifts missed 27 measured ones by 0.12 mm/s on average, and its splittings were typically a quarter off, and too large for tin(II)."}, "notes": ["The parameters are for atoms at rest. Velocities are for the γ ray of 23.87 keV. The splitting has the sign of eQVzz, for the excited level's tabulated quadrupole moment Q of −132 mb (Stone, IAEA, INDC(NDS)-0833, 2021).", "The isomer shift is against CaSnO₃ or SnO₂, from the density at the nucleus by a straight line that is fitted to the measured shifts of 27 sites. How well it ranks similar crystals hasn't been tested.", "Spin–orbit coupling is left out, which can move the gradients at and beside Pt and Sn. In our tests it moved some heavy elements' by next to nothing, and Bi's in Bi₂Se₃ by over half.", "The remaining notes are on the crystal's structure and ground state.", "r²SCAN puts grey tin, the reference for Sn, about 0.1 eV per atom too far below white tin, the metal (against the real difference in Mehl et al., arXiv:2010.07168). So a metal's formation energy can be about 0.1 eV too high for each Sn atom, as our fit to measured intermetallics also finds, with a wide scatter. That changes its energy above the hull only where elemental Sn is a competing phase."], "values": {"sites": {"Sn": {"isomer_shift_mm_per_s": 2.13, "quadrupole_splitting_mm_per_s": 0.85, "Vzz_1e21_V_per_m2": -9.62, "asymmetry": 0.62, "Vzz_axis": "along ⟨100⟩"}}}, "structure": {"cell": {"a": 9.438}, "sites": [["Y", "2a", 0, 0, 0], ["Pt", "8c", 0.25, 0.25, 0.25], ["Sn", "24g", 0, 0.1574, 0.3426]], "relaxed_in": "r²SCAN", "starting_structure": "a calculated one from the Alexandria database"}, "ground_state": {"method": "r²SCAN", "program": "dft", "energy_above_hull_meV_per_atom": 65, "magnetic_order": "none"}, "notes_on_the_results": {"notes": ["By Löwdin's projections, Sn's valence shell holds 1.51 s and 2.57 p electrons, of which the p orbital along the axis of Vzz holds 0.91 electrons, and the two across it 0.83 each on average. These counts move charge from anions to cations, so they compare only between sites with like neighbours, and to about 0.03 electron. In our tests an imbalance of under 0.2 electron followed the gradient poorly. In a few test crystals an s electron was worth about +3.6 mm/s of shift, and a p electron −0.4."]}, "run_times": {"this_property": ["r²SCAN single point with electric field gradients (17 atoms, 8×8×8 k-mesh): 15 s on 16 vCPUs (Intel Xeon).", "r²SCAN single point with electric field gradients (17 atoms, 6×6×6 k-mesh): 41 s on 4 vCPUs (Intel Xeon).", "r²SCAN single point (17 atoms, 6×6×6 k-mesh): 62 s on 4 vCPUs (Intel Xeon).", "Together these used 11 vCPU-minutes."]}}